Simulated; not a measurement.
{"material": "amorphous Al₀.₈Sc₀.₂O₁.₅ on monolayer WSe₂", "family": "amorphous insulators on monolayer channels", "design": {"channel": "WSe2", "host": "Al", "guest": "Sc", "share": 0.2, "nitrogen": 0}, "what": "one periodic stack of amorphous Al₀.₈Sc₀.₂O₁.₅ and monolayer WSe₂, with two interfaces", "formula": "Al45Sc11W12H8O88Se24", "method": "A stack is periodic, with one perfect trigonal prismatic sheet of 12 formula units between the two faces of a film of the insulator. The film was melted and quenched alone by the learned potential PET-MAD, with every mass set to 25 u, and four hydrogens on each face, which extra anions balance (two H₂O in an oxide). Restraints kept it within 21 Å, the anions apart, and each hydrogen on an anion near its face. That potential, with D3's dispersion, laid the sheet on the film and set the stack's height. Then r²SCAN+rVV10 relaxed its atoms for up to about eight steps at Γ, and r²SCAN at one other k-point lined up the sheet and the film's middle by the potentials at their atoms. The insulator's edges are medians over 6 cells of the glass alone, which PET-MAD quenched and r²SCAN relaxed. They are from PBE0 with 1/ε∞ of exact exchange, in one snapshot of PET-MAD's zero-point and 300 K vibrations. The sheet is cut from the 2H crystal, as r²SCAN+rVV10 relaxes that. Its edges are the free sheet's in HSE06, each moved as spin–orbit coupling moves r²SCAN's. The code is our DFT code, but for the crystal, the spin–orbit shifts and the glass's ε∞, which are VASP's.", "check_against_measurements": {"summary": "This method failed its check, against 20 barriers for holes by photoemission on MoS₂ and WS₂ of one or more layers. A change of insulator was 1.31 eV off (root mean square), where 0.5 was allowed and predicting no change gives 1.28. The values were 1.0 eV off, and the worst, one each of TiO₂ and ZnO, 2.5 eV. Three changes of channel on silica were 0.95 eV off, against 0.57. Six conduction edges by internal photoemission were from 0.4 eV too low to 1.4 eV too high. These figures are from before hydrogen was tethered to the anions in the melt. The channel's gap, which the barrier for electrons subtracts, is unchecked, as are the density, the permittivity and the bonds.", "properties": {}}, "caveats": ["The barriers rest on the dipoles of the film's faces, which the potential and the assumed amount of hydrogen set, and the standard errors leave that out. The potential feels no long-range field, and nothing keeps a film unpolarised. So a stack's barriers are for the film's middle, between faces whose own can differ by 2 eV. An insulator that is grown on a sheet may meet it quite differently, and its screening of the sheet's gap isn't included.", "A stack has a gap if r²SCAN gives it over 0.3 eV at its one k-point. The others are averaged in, and the mean is unsound if they are the majority.", "By our own rule, a cell is partly crystallised if its cations' strongest Bragg peak is over half a perfect crystal's. Glassy ones have 0.15 to 0.4 of it, and some lie between.", "The hybrid's gaps of these glasses can miss those of real films by about 2 eV either way. Silica's is 9.9 eV against a measured 8.9 (Afanas'ev and Stesmans, 2000).", "The quick quench leaves defects in some films, such as molecules of water, or silicon with under four anions."], "this_stack": {"electron_barrier_ev": 1.718, "hole_barrier_ev": 3.502, "r2scan_gap_at_one_k_point_ev": 2.27}, "mean_of_all_stacks": {"electron_barrier_ev": 1.637, "hole_barrier_ev": 3.582, "percent_with_a_gap": 100.0}, "partly_crystallised": false, "strongest_bragg_peak_of_the_cations": 0.187, "closest_pair_across_without_hydrogen": {"atoms": "Se–O", "angstrom": 2.97}, "hydrogens_on_no_anion": 0, "oxygens_with_two_or_more_hydrogens": 2, "quench_ps": 14.1, "structure_from_learned_potential": {"lattice_angstrom": [[11.424, 0.0, 0.0], [-5.712, 9.894, 0.0], [0.0, 0.0, 25.083]], "sites_fractional": [["W", 0.171, 0.6744, 0.0568], ["Se", 0.8371, 0.3397, 0.9921], ["Se", 0.8398, 0.3421, 0.1248], ["W", 0.3375, 0.0074, 0.0584], ["Se", 0.0041, 0.6731, 0.9907], ["Se", 0.0056, 0.6742, 0.1235], ["W", 0.1724, 0.1739, 0.0584], ["Se", 0.838, 0.8406, 0.9916], ["Se", 0.8394, 0.8403, 0.1247], ["W", 0.3406, 0.5071, 0.058], ["Se", 0.0052, 0.1734, 0.9919], ["Se", 0.0055, 0.1746, 0.1246], ["W", 0.5058, 0.8413, 0.0587], ["Se", 0.173, 0.5068, 0.9915], ["Se", 0.1719, 0.5068, 0.1223], ["W", 0.5054, 0.342, 0.0591], ["Se", 0.1725, 0.0079, 0.9915], ["Se", 0.1711, 0.0065, 0.1247], ["W", 0.6724, 0.6741, 0.0585], ["Se", 0.3394, 0.3405, 0.9919], ["Se", 0.3383, 0.3407, 0.1252], ["W", 0.8389, 0.007, 0.0587], ["Se", 0.5063, 0.6756, 0.9925], ["Se", 0.5051, 0.674, 0.1248], ["W", 0.6733, 0.1742, 0.0593], ["Se", 0.3399, 0.8421, 0.9919], ["Se", 0.3361, 0.8397, 0.1233], ["W", 0.8379, 0.5074, 0.058], ["Se", 0.5071, 0.1756, 0.9942], ["Se", 0.5047, 0.1736, 0.1251], ["W", 0.0051, 0.8405, 0.0577], ["Se", 0.6708, 0.5072, 0.9919], ["Se", 0.6728, 0.508, 0.1251], ["W", 0.0038, 0.3395, 0.0577], ["Se", 0.6724, 0.0073, 0.9928], ["Se", 0.672, 0.0068, 0.1254], ["O", 0.6382, 0.3093, 0.8109], ["Al", 0.9231, 0.5787, 0.7128], ["O", 0.313, 0.9023, 0.5147], ["Sc", 0.952, 0.8024, 0.5106], ["O", 0.6036, 0.2531, 0.3836], ["O", 0.1341, 0.3792, 0.4971], ["O", 0.4981, 0.8563, 0.8776], ["O", 0.1656, 0.6486, 0.2295], ["Al", 0.4484, 0.5313, 0.5665], ["O", 0.3335, 0.86, 0.7565], ["O", 0.2317, 0.2447, 0.5431], ["O", 0.3325, 0.527, 0.4138], ["Al", 0.705, 0.6439, 0.4064], ["Sc", 0.0912, 0.0534, 0.565], ["Al", 0.5265, 0.2493, 0.3191], ["O", 0.5607, 0.0404, 0.4419], ["Sc", 0.3181, 0.3881, 0.4693], ["Al", 0.0217, 0.8136, 0.4065], ["O", 0.0227, 0.9829, 0.6443], ["O", 0.6135, 0.3924, 0.2831], ["O", 0.2275, 0.653, 0.6832], ["O", 0.4783, 0.7333, 0.7729], ["O", 0.3877, 0.5343, 0.7053], ["O", 0.9774, 0.1569, 0.5764], ["O", 0.4405, 0.118, 0.8721], ["Al", 0.9237, 0.2344, 0.8568], ["Al", 0.6458, 0.9739, 0.8498], ["Al", 0.0344, 0.8376, 0.6492], ["O", 0.844, 0.2783, 0.4528], ["O", 0.6796, 0.7539, 0.7069], ["O", 0.0009, 0.3981, 0.878], ["O", 0.1954, 0.0444, 0.7269], ["O", 0.1997, 0.6945, 0.569], ["Al", 0.5633, 0.0569, 0.3703], ["O", 0.7569, 0.4511, 0.6058], ["O", 0.8506, 0.7171, 0.6457], ["Al", 0.4332, 0.6748, 0.4502], ["Al", 0.4995, 0.8934, 0.752], ["O", 0.0462, 0.4047, 0.3891], ["O", 0.7313, 0.5097, 0.4305], ["O", 0.8191, 0.6065, 0.5318], ["O", 0.0403, 0.7659, 0.7263], ["O", 0.4765, 0.4099, 0.5297], ["O", 0.4497, 0.8794, 0.3498], ["O", 0.6164, 0.9697, 0.701], ["O", 0.7495, 0.4704, 0.7159], ["O", 0.2166, 0.888, 0.6532], ["O", 0.8858, 0.0407, 0.4316], ["Al", 0.9613, 0.3419, 0.7312], ["Sc", 0.6733, 0.3117, 0.659], ["O", 0.74, 0.1174, 0.3703], ["Al", 0.6256, 0.4179, 0.5606], ["O", 0.6187, 0.7367, 0.4374], ["O", 0.2905, 0.4543, 0.6024], ["Al", 0.9084, 0.2292, 0.6308], ["Al", 0.0572, 0.0769, 0.4284], ["Al", 0.0774, 0.098, 0.698], ["Sc", 0.7837, 0.9577, 0.7215], ["O", 0.0788, 0.0071, 0.4885], ["O", 0.1324, 0.3951, 0.7088], ["O", 0.4135, 0.5987, 0.5121], ["O", 0.5284, 0.0998, 0.3019], ["Al", 0.1338, 0.3293, 0.5624], ["Al", 0.1864, 0.7235, 0.497], ["Al", 0.7008, 0.2024, 0.8107], ["Sc", 0.0801, 0.5534, 0.8342], ["Al", 0.7747, 0.884, 0.4661], ["O", 0.4611, 0.3882, 0.4134], ["O", 0.2615, 0.3901, 0.3232], ["O", 0.2313, 0.715, 0.8678], ["Al", 0.4108, 0.9289, 0.2873], ["O", 0.7356, 0.6458, 0.3401], ["Al", 0.8847, 0.6208, 0.5979], ["Al", 0.7053, 0.7347, 0.6379], ["Sc", 0.058, 0.6379, 0.3013], ["O", 0.94, 0.8436, 0.832], ["O", 0.5711, 0.0298, 0.7982], ["Al", 0.2131, 0.7917, 0.707], ["Al", 0.5696, 0.3302, 0.4422], ["O", 0.9852, 0.1251, 0.8594], ["O", 0.7455, 0.9354, 0.8063], ["Sc", 0.3856, 0.664, 0.8525], ["Al", 0.2437, 0.0105, 0.3477], ["O", 0.2313, 0.2327, 0.6678], ["O", 0.3047, 0.7288, 0.445], ["Al", 0.7607, 0.5348, 0.3016], ["O", 0.0873, 0.978, 0.3783], ["O", 0.9961, 0.5099, 0.7556], ["O", 0.8986, 0.6466, 0.2567], ["O", 0.1962, 0.2369, 0.4171], ["O", 0.846, 0.3058, 0.6784], ["Al", 0.5395, 0.6278, 0.7432], ["O", 0.0007, 0.5305, 0.4866], ["Al", 0.0189, 0.3981, 0.4591], ["O", 0.3498, 0.187, 0.3342], ["Al", 0.748, 0.099, 0.4444], ["Sc", 0.3398, 0.1299, 0.6678], ["O", 0.2515, 0.9123, 0.2947], ["O", 0.4506, 0.9469, 0.6148], ["Al", 0.2149, 0.4871, 0.3603], ["O", 0.8671, 0.2436, 0.7867], ["Al", 0.293, 0.8984, 0.5851], ["O", 0.9696, 0.9892, 0.7551], ["O", 0.6992, 0.8835, 0.6166], ["Al", 0.2787, 0.7848, 0.3794], ["O", 0.0456, 0.3953, 0.6046], ["O", 0.9423, 0.1448, 0.6886], ["O", 0.8774, 0.4762, 0.3233], ["Al", 0.7992, 0.0081, 0.562], ["Al", 0.1264, 0.5744, 0.6203], ["O", 0.5567, 0.5046, 0.7746], ["O", 0.6717, 0.3522, 0.5042], ["Al", 0.2665, 0.3967, 0.6686], ["O", 0.9948, 0.6026, 0.6461], ["Al", 0.3795, 0.217, 0.5472], ["O", 0.4238, 0.1797, 0.4823], ["O", 0.0758, 0.772, 0.4657], ["O", 0.4215, 0.8331, 0.2354], ["O", 0.8441, 0.888, 0.5346], ["O", 0.7127, 0.9876, 0.5007], ["Sc", 0.3345, 0.9081, 0.843], ["Al", 0.2583, 0.5601, 0.7341], ["Al", 0.8278, 0.4943, 0.4838], ["Al", 0.6047, 0.9713, 0.6304], ["O", 0.8609, 0.7866, 0.4344], ["O", 0.2295, 0.5388, 0.8014], ["O", 0.0373, 0.803, 0.5794], ["Al", 0.3215, 0.3126, 0.3648], ["O", 0.3152, 0.9636, 0.402], ["O", 0.2237, 0.6363, 0.336], ["O", 0.5104, 0.2499, 0.7101], ["Sc", 0.8394, 0.3189, 0.3709], ["Al", 0.0829, 0.9155, 0.7729], ["Al", 0.4035, 0.0196, 0.4646], ["O", 0.2761, 0.0611, 0.5843], ["O", 0.5918, 0.5901, 0.6046], ["Al", 0.9122, 0.981, 0.8233], ["O", 0.7444, 0.1438, 0.8718], ["O", 0.7451, 0.1172, 0.6021], ["O", 0.5061, 0.2708, 0.6015], ["O", 0.1836, 0.9203, 0.8247], ["O", 0.4445, 0.5464, 0.8808], ["Al", 0.6034, 0.3878, 0.7582], ["O", 0.0927, 0.7432, 0.3666], ["H", 0.1483, 0.58, 0.2031], ["H", 0.2665, 0.7108, 0.2311], ["H", 0.4776, 0.7947, 0.2433], ["H", 0.9012, 0.7251, 0.2416], ["H", 0.502, 0.1963, 0.8492], ["H", 0.4683, 0.1466, 0.9088], ["H", 0.4656, 0.4902, 0.8587], ["H", 0.9978, 0.8468, 0.8608]]}, "structure_after_r2scan": {"lattice_angstrom": [[11.424, 0.0, 0.0], [-5.712, 9.894, 0.0], [0.0, 0.0, 25.083]], "sites_fractional": [["W", 0.1019, 0.7031, 0.0483], ["Se", 0.7666, 0.3663, 0.9819], ["Se", 0.7673, 0.3675, 0.1163], ["W", 0.2663, 0.0332, 0.0493], ["Se", 0.9336, 0.7002, 0.9817], ["Se", 0.9345, 0.702, 0.1147], ["W", 0.1017, 0.2007, 0.049], ["Se", 0.7664, 0.8673, 0.9811], ["Se", 0.7668, 0.8661, 0.1149], ["W", 0.2666, 0.5321, 0.0488], ["Se", 0.9341, 0.2002, 0.9834], ["Se", 0.9333, 0.1998, 0.1154], ["W", 0.4334, 0.8672, 0.0489], ["Se", 0.0996, 0.5342, 0.9831], ["Se", 0.0991, 0.5337, 0.1139], ["W", 0.4338, 0.3693, 0.0496], ["Se", 0.1017, 0.0348, 0.9819], ["Se", 0.0994, 0.033, 0.1155], ["W", 0.6011, 0.6995, 0.048], ["Se", 0.2673, 0.3669, 0.9819], ["Se", 0.2666, 0.3671, 0.1162], ["W", 0.7663, 0.0326, 0.0489], ["Se", 0.4321, 0.6987, 0.9825], ["Se", 0.4344, 0.6996, 0.1148], ["W", 0.6019, 0.2012, 0.0497], ["Se", 0.269, 0.8699, 0.9817], ["Se", 0.2676, 0.8675, 0.1158], ["W", 0.7671, 0.5329, 0.049], ["Se", 0.4342, 0.2024, 0.9844], ["Se", 0.4338, 0.2012, 0.1159], ["W", 0.9338, 0.868, 0.048], ["Se", 0.6012, 0.5324, 0.9822], ["Se", 0.6017, 0.535, 0.1158], ["W", 0.9318, 0.3663, 0.0488], ["Se", 0.5999, 0.0343, 0.9831], ["Se", 0.6002, 0.0329, 0.1159], ["O", 0.6665, 0.3082, 0.8127], ["Al", 0.9405, 0.5736, 0.7152], ["O", 0.3281, 0.8956, 0.5177], ["Sc", 0.9724, 0.7965, 0.5137], ["O", 0.6206, 0.2455, 0.3883], ["O", 0.1508, 0.3728, 0.5006], ["O", 0.5046, 0.8577, 0.8711], ["O", 0.1753, 0.6447, 0.232], ["Al", 0.4665, 0.526, 0.5692], ["O", 0.349, 0.8587, 0.7611], ["O", 0.2494, 0.2387, 0.5471], ["O", 0.3488, 0.5198, 0.4173], ["Al", 0.7241, 0.6382, 0.4092], ["Sc", 0.1102, 0.0483, 0.5689], ["Al", 0.5433, 0.2432, 0.3239], ["O", 0.5759, 0.0296, 0.4449], ["Sc", 0.3346, 0.3807, 0.4727], ["Al", 0.0373, 0.8035, 0.409], ["O", 0.038, 0.9741, 0.6471], ["O", 0.6295, 0.3867, 0.2884], ["O", 0.2518, 0.6499, 0.687], ["O", 0.4814, 0.7198, 0.7698], ["O", 0.4119, 0.5236, 0.7073], ["O", 0.9946, 0.1495, 0.5791], ["O", 0.4565, 0.1161, 0.866], ["Al", 0.9446, 0.22, 0.8606], ["Al", 0.6613, 0.9712, 0.8489], ["Al", 0.0538, 0.8312, 0.6522], ["O", 0.8596, 0.268, 0.4569], ["O", 0.6991, 0.7462, 0.7085], ["O", 0.0265, 0.3845, 0.8806], ["O", 0.2102, 0.0354, 0.7294], ["O", 0.218, 0.6859, 0.5719], ["Al", 0.5781, 0.0474, 0.3731], ["O", 0.7777, 0.4439, 0.6088], ["O", 0.8706, 0.7081, 0.6483], ["Al", 0.451, 0.6685, 0.4531], ["Al", 0.5143, 0.8893, 0.7543], ["O", 0.0623, 0.3976, 0.393], ["O", 0.7461, 0.5026, 0.4344], ["O", 0.8366, 0.6013, 0.5357], ["O", 0.058, 0.7594, 0.7286], ["O", 0.4918, 0.4033, 0.5323], ["O", 0.4652, 0.872, 0.3505], ["O", 0.6296, 0.9556, 0.702], ["O", 0.7673, 0.4656, 0.7177], ["O", 0.2349, 0.8802, 0.6562], ["O", 0.9021, 0.0317, 0.4354], ["Al", 0.986, 0.3416, 0.7339], ["Sc", 0.6915, 0.306, 0.6623], ["O", 0.7553, 0.1082, 0.3739], ["Al", 0.6445, 0.421, 0.5655], ["O", 0.6359, 0.7281, 0.44], ["O", 0.3097, 0.4498, 0.6056], ["Al", 0.9254, 0.2215, 0.634], ["Al", 0.0736, 0.0684, 0.4322], ["Al", 0.0937, 0.0897, 0.7008], ["Sc", 0.8005, 0.9516, 0.7224], ["O", 0.0975, 0.0009, 0.4925], ["O", 0.1567, 0.3956, 0.7128], ["O", 0.433, 0.5954, 0.5154], ["O", 0.5465, 0.0954, 0.3055], ["Al", 0.1513, 0.3229, 0.5659], ["Al", 0.2054, 0.7174, 0.5], ["Al", 0.7306, 0.2026, 0.811], ["Sc", 0.0946, 0.5395, 0.8366], ["Al", 0.7913, 0.8746, 0.4696], ["O", 0.4755, 0.3785, 0.417], ["O", 0.2746, 0.3795, 0.3271], ["O", 0.2391, 0.7033, 0.8704], ["Al", 0.427, 0.9259, 0.2884], ["O", 0.7627, 0.6433, 0.3436], ["Al", 0.9073, 0.6127, 0.6007], ["Al", 0.7258, 0.7255, 0.6398], ["Sc", 0.0739, 0.626, 0.3051], ["O", 0.9383, 0.8164, 0.829], ["O", 0.6012, 0.0349, 0.7952], ["Al", 0.2314, 0.7854, 0.7106], ["Al", 0.5857, 0.3235, 0.4466], ["O", 0.9928, 0.1001, 0.8637], ["O", 0.7541, 0.9212, 0.8064], ["Sc", 0.3995, 0.6596, 0.8557], ["Al", 0.2601, 0.0038, 0.3515], ["O", 0.2457, 0.2247, 0.6697], ["O", 0.3229, 0.7228, 0.4475], ["Al", 0.7797, 0.5271, 0.3051], ["O", 0.1038, 0.9695, 0.3824], ["O", 0.0125, 0.5052, 0.7585], ["O", 0.9156, 0.6276, 0.258], ["O", 0.2115, 0.2291, 0.421], ["O", 0.8646, 0.2987, 0.6823], ["Al", 0.561, 0.6225, 0.7458], ["O", 0.0138, 0.521, 0.4904], ["Al", 0.0342, 0.3901, 0.4629], ["O", 0.3664, 0.18, 0.3385], ["Al", 0.763, 0.0885, 0.4477], ["Sc", 0.3578, 0.125, 0.6709], ["O", 0.2683, 0.9082, 0.2983], ["O", 0.4679, 0.9404, 0.6163], ["Al", 0.2309, 0.479, 0.3637], ["O", 0.8969, 0.2403, 0.7895], ["Al", 0.3088, 0.8911, 0.588], ["O", 0.9843, 0.981, 0.758], ["O", 0.7155, 0.8725, 0.6184], ["Al", 0.2962, 0.7778, 0.3814], ["O", 0.0647, 0.3877, 0.6089], ["O", 0.9595, 0.1361, 0.6904], ["O", 0.8933, 0.4675, 0.3289], ["Al", 0.8172, 0.0003, 0.5648], ["Al", 0.1491, 0.5681, 0.6244], ["O", 0.5817, 0.5032, 0.779], ["O", 0.6864, 0.348, 0.5092], ["Al", 0.2839, 0.3898, 0.6719], ["O", 0.0163, 0.5949, 0.6496], ["Al", 0.3991, 0.2123, 0.5508], ["O", 0.4413, 0.1721, 0.4861], ["O", 0.0936, 0.7639, 0.4683], ["O", 0.4284, 0.8388, 0.2316], ["O", 0.8621, 0.8801, 0.5378], ["O", 0.7282, 0.9775, 0.504], ["Sc", 0.3383, 0.8984, 0.8478], ["Al", 0.2936, 0.5639, 0.7384], ["Al", 0.8422, 0.4869, 0.4879], ["Al", 0.6201, 0.9603, 0.6319], ["O", 0.8787, 0.7791, 0.4383], ["O", 0.2483, 0.53, 0.8048], ["O", 0.0585, 0.7961, 0.5824], ["Al", 0.3362, 0.3041, 0.3685], ["O", 0.3341, 0.9574, 0.4049], ["O", 0.2412, 0.6279, 0.3387], ["O", 0.5285, 0.2456, 0.7137], ["Sc", 0.8541, 0.3091, 0.375], ["Al", 0.095, 0.9061, 0.7753], ["Al", 0.4204, 0.0124, 0.4677], ["O", 0.2956, 0.0563, 0.5881], ["O", 0.6146, 0.5792, 0.6052], ["Al", 0.9176, 0.9593, 0.8256], ["O", 0.7643, 0.1374, 0.8724], ["O", 0.7628, 0.1073, 0.6053], ["O", 0.5233, 0.2697, 0.6059], ["O", 0.1884, 0.9134, 0.8297], ["O", 0.5073, 0.582, 0.875], ["Al", 0.6245, 0.3841, 0.7612], ["O", 0.111, 0.7361, 0.3693], ["H", 0.1299, 0.6294, 0.1979], ["H", 0.2747, 0.7116, 0.2286], ["H", 0.4893, 0.8039, 0.2305], ["H", 0.9219, 0.6982, 0.2353], ["H", 0.531, 0.1926, 0.8457], ["H", 0.418, 0.1559, 0.889], ["H", 0.5385, 0.5329, 0.8533], ["H", 0.9818, 0.8041, 0.8597]]}, "definitions": "The barrier for holes is the channel's valence edge less the insulator's, and that for electrons is the insulator's conduction edge less the channel's. By our own rule, the glass's valence edge passes over one filled level for every 20 anions, which in oxides usually puts it 0.2 to 0.7 eV under the highest, and with nitrogen can put it further. Its conduction edge passes over up to as many empty levels that are spread over fewer than ten atoms.", "run_times": ["r²SCAN and HSE06 on the channel in our DFT code, 2 runs (3 to 12 atoms): 24 to 45 s each on 16 vCPUs (AMD EPYC, Intel Xeon).", "melt, quench and vibrations of the glass with PET-MAD, 6 runs (125 atoms): 2,991 to 3,122 s each on 4 vCPUs (AMD EPYC).", "r²SCAN relaxation of the glass in our DFT code, 6 runs (125 atoms): 108 to 453 s each on 16 vCPUs (AMD EPYC, Intel Xeon).", "levels of the glass in our DFT code, once with HSE06 and twice with dielectric-dependent PBE0, 6 runs (125 atoms): 178 to 411 s each on 16 vCPUs (AMD EPYC, Intel Xeon).", "melt and quench of the film with PET-MAD, 16 runs (152 atoms): 2,308 to 3,425 s each on 4 vCPUs (AMD EPYC).", "relaxation of the sheet on the film with PET-MAD and D3, 16 runs (188 atoms): 581 to 938 s each on 4 vCPUs (AMD EPYC).", "r²SCAN+rVV10 relaxation of the stack in our DFT code, 16 runs (188 atoms): 78 to 265 s each on 16 vCPUs (AMD EPYC, Intel Xeon)."]}